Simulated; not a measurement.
{"formula": "SrTiSiO5", "space_group": "C2/c", "property": "point defect", "of": {"defect": "Al on Ti's site"}, "method": {"name": "r²SCAN supercell at one k-point, searched from several starting structures in PBEsol, relaxed in VASP, given its energies by single points in our DFT code, corrected for its size, and set against HSE06's band edges", "program": "VASP 6.6.1 for the supercells' structures, with our DFT code for their energies, our DFT code for the band edges and the permittivity, and pydefect 0.10.1 for the correction", "known_error": "Twenty-four acceptors' levels were 0.26 eV from measured ones on average, and mostly too deep; formation energies were 0.5 eV off for Schottky and Frenkel pairs, nearly all in halides, and a like calculation of neutral oxygen vacancies was 0.8 eV off. All those tests but the oxygen vacancies' had VASP's energies for the supercells, and not our DFT code's. The cells weren't relaxed again in our DFT code, which would usually change the energies only slightly. A capture's relaxation and emission peak are more sensitive to that."}, "notes": ["The remaining notes are on the crystal's structure and ground state.", "In a wide-gap oxide of Ti, V, Nb, Ta, Mo or W, the gap in r²SCAN is typically 0 to 15% below the measured edge of absorption, by our tests."], "caution": "Some of these results are doubtful; see the notes after them.", "structure": {"cell": {"a": 6.701, "b": 8.917, "c": 7.115, "beta": 113.64}, "sites": [["Sr", "4e", 0, 0.3314, 0.25], ["Ti", "4a", 0, 0, 0], ["Si", "4e", 0, 0.6858, 0.25], ["O", "4e", 0, 0.0611, 0.25], ["O", "8f", 0.0929, 0.2091, 0.6133], ["O", "8f", 0.1892, 0.4262, 0.9047]], "relaxed_in": "r²SCAN", "starting_structure": "a calculated one from the Alexandria database"}, "values": {"host_band_gap_eV": 4.52, "stable_charges": [1, 0, -1], "transition_levels": [{"charges": "+1/0", "above_valence_band_eV": 1.04, "below_conduction_band_eV": 3.48}, {"charges": "0/-1", "above_valence_band_eV": 1.14, "below_conduction_band_eV": 3.38}], "formation_energy_with_fermi_level_at_valence_band_top_eV": {"+1": null, "0": 1.78, "-1": 2.92}, "formation_energy_with_fermi_level_in_mid_gap_eV": 0.65, "growth_for_these_energies": {"favours_the_defect": "most", "chemical_potentials_from_elements_at_0_K_eV": {"Al": -6.76, "Ti": -7.92}, "in_equilibrium_with": ["O₂ gas at 1000 K and 1 bar", "solid SrSiO₃ from the Materials Project", "solid Sr₄Ti₅Si₄O₂₂ from the Materials Project", "solid SrTiO₃ from the Materials Project", "solid SrAl₂Si₂O₈ from the Materials Project"]}, "unpaired_electrons": {"+1": null, "0": 1, "-1": 0}, "capture_of_a_carrier": {"charge_before": 0, "captures": "electron", "zero_phonon_line_eV": 3.38, "relaxation_energy_eV": 1.51, "mean_phonon_energy_meV": 69, "huang_rhys_factor": 21.7, "classical_barrier_to_nonradiative_capture_eV": 0.58, "emission_peak_if_radiative_eV": 1.88, "emission_width_at_300_K_eV": 0.82}}, "ground_state": {"method": "r²SCAN", "program": "our DFT code", "energy_above_hull_meV_per_atom": 4, "magnetic_order": "none"}, "notes_on_the_results": {"notes": ["Charges from +1 to −1 were calculated, in a supercell of 80 atoms whose images lie 10.0 Å apart. There, at one mean-value k-point, away from Γ, VASP relaxed nine defect structures with PBEsol, and then, with r²SCAN, the best at each charge that the defect held. A relaxation stops, often at its first step in the second functional, once it is predicted to gain under 4 meV more in the first or 8 meV in the second, and that gain is counted. One that runs out of steps may have up to 50 meV left. The size correction (after Kumagai and Oba) uses a static permittivity of 15 to over 200 by axis.", "Aligned by the mean electrostatic potential, HSE06's valence-band top lies 0.75 eV below r²SCAN's, and its conduction-band bottom 0.45 eV above r²SCAN's, whose gap is 3.31 eV with the supercell's settings. Unless it is said below, a deep level stays put while those edges move, so its depth changes by that edge's shift.", "The formation energies and levels are from single points in our DFT code with r²SCAN, at the same k-point, on the structures that VASP relaxed: the perfect cell's and the defect's at charges of +1, 0 and −1. The elements' energies are our DFT code's too, as the chemical potentials are. The structures, the spins, the orbitals that decide which states count and the relaxation that follows a capture are VASP's. So are r²SCAN's own gap and band edges above, and the energy by which the perfect crystal traps a carrier, which therefore compares only roughly with the energies here.", "At a charge of −1, it has 6 O at 1.83 to 1.99 Å, where Ti had 6 O at 1.86 to 2.03 Å. At a charge of 0, with one unpaired electron and 64% of the atoms' spin on one O, it has 6 O at 1.79 to 1.99 Å, where Ti had 6 O at 1.86 to 2.03 Å. At a charge of +1, it has 6 O at 1.75 to 2.14 Å, where Ti had 6 O at 1.86 to 2.03 Å, and lies 0.3 Å off the site, and two O have formed a bond of 1.53 Å.", "These energies put the crystal 4 meV per atom above its competing phases of other formulas, which is within the functional's error, so it is taken as level with them, which narrows the chemical potentials' range or fixes them.", "At a charge of 0 the defect can capture an electron from the conduction-band bottom, which frees 3.38 eV. The atoms then move, by 2.3 amu^½ Å in mass-weighted distance, and give 1.51 eV to phonons, so the emission peaks at 1.88 eV. Of that relaxation, 0.42 eV is the correction for the cell's size, mostly for the ions' polarisation beyond it. The motion and its forces are only those within the cell. By the forces that set off that motion, the phonons' mean energy is 69 meV, and so the Huang–Rhys factor is 22. That makes the band 0.76 eV wide at half its height in the cold, and 0.82 eV at 300 K. The two states' parabolas cross 0.58 eV up, which is the classical barrier to capture without light. Any error in HSE06's gap passes into these energies. Stiff modes rule the phonons' mean energy, so the Huang–Rhys factor is a lower bound. The electron is taken from its band's edge, though by this method it first traps itself in this crystal, by 0.64 eV, which would lower the zero-phonon line by as much. In our tests in GaN, this method's emission peaks were 0.15 to 0.9 eV too low.", "O₂ is taken as no richer than at 1000 K and 1 bar, and all else is at 0 K. With the Fermi level less than 1.61 eV below the conduction-band bottom its energy is below zero, so it would form until it had pushed the Fermi level back.", "By this method, the last hole at a charge of +1 is bound hardly more deeply, if at all, than one that traps itself in the perfect crystal, which gains 0.89 eV with its self-interaction avoided. So it may belong or pass to the host, and that charge may not be stable. The charge 0 is stable by only 0.05 eV, which is within this method's error, so it may not be stable at all. This Al has no valence electron left to give once the defect's charge is −1, so at +1 the further holes are on the host's atoms. Only the nearest neighbours are listed, so longer bonds may be left out. In such a compound of Ti, HSE06's gap may be too wide as well as too narrow, and the levels' depths err with it. The edges' error also passes into the formation energies of charged states, and of those with a shallow or localised carrier.", "With two or more holes, this defect may have a lower structure than the search found, since two O atoms can then bond, and not every pair was tried. So the values that this is likeliest to change aren't given, and the others are for the structures that were found."]}, "run_times": {"this_property": ["Our DFT code, r²SCAN single point (16 atoms, 48 k-points): 9 s on 4 vCPUs (AMD EPYC).", "Our DFT code, HSE06 single point with band energies (16 atoms, 30 k-points, bands at 5 k-points): 71 s on 16 vCPUs (AMD EPYC).", "Our DFT code, r²SCAN single point with band energies (16 atoms, 120 k-points, bands at 4 k-points): 14 s on 4 vCPUs (AMD EPYC).", "Our DFT code, r²SCAN DFPT Γ-point phonons, permittivity and Born charges with their ground state (16 atoms, 48 k-points, further k-points of its own for the field's response): 31 s on 16 vCPUs (AMD EPYC).", "Our DFT code, r²SCAN DFPT Γ-point phonons with their ground state (16 atoms, 192 k-points): 63 s on 16 vCPUs (AMD EPYC).", "pydefect, finite-size charge corrections, 10 runs: 2 to 3 s each on 4 vCPUs (Intel Xeon), summing to 27 s.", "Our DFT code, r²SCAN single point, 4 runs (80 atoms, 1 k-point): from 31 s to 1.9 min (spin-polarised) on 4 vCPUs (Intel Xeon), summing to 4.7 min.", "Its runs, timed or not, include those on the perfect crystal, and any on an element, but not those behind its hull of competing phases."]}}